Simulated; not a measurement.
{"formula": "Ag6SbF12", "space_group": "R-3", "property": "surface energy and work function", "of": {"face": "(1 0 -1 1)", "termination": "F, with AgF at 0.11 Å beneath it as cut"}, "method": {"name": "r²SCAN on a slab", "program": "dft", "known_error": "In our r²SCAN tests on four faces of Fe and Ni, work functions were 0.25 to 1.0 eV too low, and Fe's mean surface energy matched measurement; other magnets' are untested."}, "notes": ["The slab was started in the crystal's magnetic order, and no other was tried at the face.", "The surface stress is rough: in our test on one face of a metal, it went from 0.8 to 1.9 N/m with the mesh and the thickness.", "The cut breaks 13.2 Ag–F (2.44 Å) bonds per nm², besides 4.4 Ag–F (2.67 Å) contacts, for the two new faces together.", "The slab is bare and stoichiometric. A learned potential (PET-OMat) chose its cut and starting positions, from which r²SCAN relaxed it. A reconstruction may have been missed, and no other thickness was tried.", "The values leave out spin–orbit coupling.", "The remaining notes are on the crystal's structure and ground state.", "Without a U, r²SCAN can turn an insulating oxide or halide with moments into a metal.", "r²SCAN can give a metal moments that are too large, or that the real one lacks, and can choose the wrong order."], "caution": "Some of these results are doubtful; see the notes after them.", "values": {"surface_energy_J_per_m2": 0.31, "work_function_eV": 6.13, "tensile_surface_stress_averaged_over_directions_N_per_m": 0.0, "outer_atoms_move_out_from_slab_middle_A": {"F": -0.14}}, "structure": {"cell": {"a": 10.209, "c": 9.985}, "sites": [["Ag", "18f", 0.0311, 0.2402, 0.6384], ["Sb", "3a", 0, 0, 0], ["F", "18f", 0.0158, 0.2316, 0.3947], ["F", "18f", 0.0622, 0.1738, 0.8905]], "relaxed_in": "r²SCAN", "starting_structure": "a calculated one from the Alexandria database", "slab": {"atoms": 38, "thickness_A": 13.2, "surface_cell": {"a": 6.77, "b": 6.77, "gamma": 97.9}}}, "ground_state": {"method": "r²SCAN", "program": "dft", "energy_above_hull_meV_per_atom": 34, "magnetic_order": "ferromagnetic", "kind_of_order_is_decided_in_this_method": false}, "notes_on_the_results": {"notes": ["The atoms of so soft a crystal can stay where the learned potential left them, with forces under the limit, so the outer atoms' moves are unsure.", "Another cut of this face gives 0.27 J/m², as the mean of its two sides.", "The remaining notes are on the crystal's structure and ground state.", "The magnetic order is undecided, since a rougher run with opposed spins, which are slight within the atomic spheres, ended near or below parallel spins and wasn't followed up.", "The ground state's Fermi level lies about 0.2 eV below a gap of about 0.9 eV, with 1 hole between them for every 19 atoms."]}, "run_times": {"this_property": ["The learned potential PET-OMat, first guess at the structure, which DFT may not use (19 atoms): 11 s on 4 vCPUs (AMD EPYC).", "The learned potential PET-OMat, screening and relaxations of candidate slabs, 4 runs: from 2.1 min (at most 96 atoms, 1 face) to 8.3 min (at most 96 atoms, 12 faces) on 16 vCPUs, summing to 17 min.", "r²SCAN relaxation in a fixed cell, 4 runs (spin-polarised, cell with vacuum): from 2.1 min (76 atoms, 16 k-points, 6 steps) to 17 min (38 atoms, 36 k-points, 10 steps) on 16 vCPUs (Intel Xeon), summing to 25 min.", "r²SCAN single point, 7 runs (spin-polarised): from 1.9 min (76 atoms, 36 k-points, cell with vacuum) to 4.3 min (38 atoms, 64 k-points, cell with vacuum) on 16 vCPUs (Intel Xeon), summing to 22 min.", "Together these used 17 vCPU-hours.", "These runs were for 4 cuts of its faces together."]}}